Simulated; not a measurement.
{"formula": "TlYbSe2", "space_group": "R-3m", "property": "plasma frequency and Fermi velocity", "method": {"name": "r²SCAN+rVV10", "program": "The DFT code and BoltzTraP2 26.3.1", "known_error": "In our tests on 28 metals, its plasma frequencies missed the measured ones by 13% in the median and were mostly too high, most of all in the magnets Fe and FeSn, at 1.7 and 2.6 times the measured."}, "notes": ["BoltzTraP2 interpolated the bands from 761 irreducible k-points. The sums over the Fermi surface are at 300 K, without spin–orbit coupling, averaged over magnetic domains. The plasma frequency is Drude's, unscreened. All electrons are taken to have one mean free path λ, which isn't calculated. Correlations that make electrons heavier are left out.", "These are the figures of the magnetic order that is given, and can change much with that order.", "The remaining notes are on the crystal's structure and ground state.", "r²SCAN binds trivalent Yb too weakly, by about 0.6 eV for each Yb atom beyond its usual error, and divalent YbCl₂ by 0.4, in our tests against measurement. It also puts Yb's filled 4f levels too high, which narrows the gap of a compound of divalent Yb or closes it.", "r²SCAN+rVV10 can give a metal moments that are too large, or that the real one lacks, and can choose the wrong order."], "caution": "The crystal's structure or ground state is in some doubt; see the notes after the results.", "structure": {"cell": {"a": 4.147, "c": 22.252}, "sites": [["Tl", "3a", 0, 0, 0], ["Yb", "3b", 0, 0, 0.5], ["Se", "6c", 0, 0, 0.2355]], "relaxed_in": "r²SCAN+rVV10", "starting_structure": "a calculated one from the Materials Project"}, "values": {"plasma_frequency_eV": 0.64, "rms_fermi_velocity_1e5_m_per_s": 0.9, "resistivity_times_mean_free_path_1e-16_ohm_m2": 131, "lowest_plasma_frequency_eV": 0.57, "highest_plasma_frequency_eV": 0.67, "resistivity_times_mean_free_path_along_best_axis_1e-16_ohm_m2": 117, "resistivity_times_mean_free_path_along_worst_axis_1e-16_ohm_m2": 172}, "ground_state": {"method": "r²SCAN+rVV10", "program": "dft", "energy_above_hull_meV_per_atom": 0, "magnetic_order": "antiferromagnetic"}, "notes_on_the_results": {"notes": ["The plasma frequency is 0.67 eV in the ab plane and 0.57 along c, with a root mean square of 0.64. On their own k-mesh, these sums have 0.54 states per eV and atom at the Fermi level.", "The resistivity times λ is 117 × 10⁻¹⁶ Ω m² in the ab plane and 172 along c, with a harmonic mean of 131.", "The remaining notes are on the crystal's structure and ground state.", "With an open 4f shell on Yb, the crystal may really have a gap: in our tests r²SCAN left none in NaYbS₂, to which HSE06 gave 2.2 eV.", "Spin–orbit coupling takes the ground state's density of states at the Fermi level from 0.66 to 0.83 per eV per atom. So large a change may come from a sharp peak, and is then unreliable."]}, "run_times": {"this_property": ["r²SCAN+rVV10 single point with band energies, 6 runs (8 atoms, 1,024 k-points, spin-polarised): from 2.2 min (bands at 104 k-points) to 3.0 min (bands at 262 k-points) on 16 vCPUs (AMD EPYC), summing to 16 min.", "BoltzTraP2, band interpolation and Boltzmann transport, 3 runs (8 atoms): from 3 s (8 bands, 104 irreducible k-points) to 5 s (10 bands, 761 irreducible k-points) on 4 vCPUs (AMD EPYC), summing to 11 s.", "Together these used 4.2 vCPU-hours."]}}